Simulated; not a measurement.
{"formula": "Ta2CoAu", "space_group": "P4mm", "property": "Mössbauer parameters", "of": {"nucleus": "197Au"}, "method": {"name": "r²SCAN", "program": "dft", "known_error": "Those of linear gold(I) were 11 to 38% too small, and those of square-planar gold(III) up to 1.9 mm/s off, most of all where the measured one is near zero. These runs use the DFT code's usual PAW data, as the ground state did."}, "notes": ["The hyperfine field rests on the calculated magnetic order, leaves out its orbital and dipolar parts, which can be as large, and isn't given as a value. It has hardly been tested at this nucleus, and may be several times off.", "Spin–orbit coupling is left out, which can move the gradients at and beside Ta and Au. In our tests it moved some heavy elements' by next to nothing, and Bi's in Bi₂Se₃ by over half.", "The gradients are those of the magnetic state, whose order, uneven filling of the orbitals or slight distortion can give a site a gradient or an asymmetry that the structure's symmetry forbids.", "The line was fitted to shifts from −1.47 to +2.45 mm/s, so one outside that range may be further off.", "The remaining notes are on the crystal's structure and ground state.", "r²SCAN puts the magnetic metals Cr, Fe and Co too low in energy beside many of their compounds, so one that has been made can seem unstable, most of all where that element is among its competing phases.", "r²SCAN can give a metal moments that are too large, or that the real one lacks, and can choose the wrong order."], "structure": {"cell": {"a": 3.22, "c": 6.137}, "sites": [["Ta", "1a", 0, 0, 0], ["Ta", "1b", 0.5, 0.5, 0.2916], ["Co", "1a", 0, 0, 0.492], ["Au", "1b", 0.5, 0.5, 0.7444]], "relaxed_in": "r²SCAN", "starting_structure": "a calculated one from the Alexandria database"}, "values": {"sites": {"Au": {"isomer_shift_mm_per_s": null, "quadrupole_splitting_mm_per_s": -0.57, "Vzz_1e21_V_per_m2": -5.42, "asymmetry": 0, "Vzz_axis": "along c (towards a neighbouring Ta)", "contact_hyperfine_field_T": null}}}, "ground_state": {"method": "r²SCAN", "program": "dft", "energy_above_hull_meV_per_atom": 106, "magnetic_order": "antiferromagnetic"}, "notes_on_the_results": {"notes": ["The parameters are for atoms at rest. Velocities are for the γ ray of 77.3 keV. The splitting has the sign of eQVzz, for the ground level's tabulated quadrupole moment Q of +547 mb (Stone, IAEA, INDC(NDS)-0833, 2021).", "At Au the isomer shift comes out as +4.75 mm/s.", "At Au the calculation gives a contact hyperfine field of size 3.2 T.", "By Löwdin's projections in the DFT code, Au's d orbitals hold 9.47 electrons, and dxy + dx²−y² − (dxz + dyz)/2 − dz² is +0.07, with z along the axis of Vzz. These counts move charge from anions to cations, so they compare only between sites with like neighbours, and to about 0.03 electron. A positive imbalance makes Vzz more positive, but uneven p orbitals, which aren't counted, often outweigh it.", "The isomer shift is against a source in Pt, from the density at the nucleus by a straight line that is fitted to the measured shifts of 12 sites. It misses those by nearly a fifth of their range, so the shift isn't given as a value."]}, "run_times": {"this_property": ["r²SCAN single point with electric field gradients (8 atoms, 3,240 k-points, spin-polarised): 58 s on 16 vCPUs (Intel Xeon).", "r²SCAN single point with electric field gradients on a coarser k-mesh as a check (8 atoms, 1,452 k-points, spin-polarised): 90 s on 4 vCPUs (Intel Xeon).", "r²SCAN single point (8 atoms, 1,734 k-points, spin-polarised): 46 s on 16 vCPUs (AMD EPYC).", "Together these used 34 vCPU-minutes."]}}